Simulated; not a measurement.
{"formula": "Y2Co7", "space_group": "R-3m", "property": "surface energy and work function", "of": {"face": "(0 1 -1 2)", "terminations": ["Y, with 2 Co at 0.09 Å beneath it as cut", "Co, with 2 Co at 0.23 Å and Co at 0.45 Å beneath it as cut"]}, "method": {"name": "r²SCAN on a slab", "program": "dft", "known_error": "In our r²SCAN tests on four faces of Fe and Ni, work functions were 0.25 to 1.0 eV too low, and Fe's mean surface energy matched measurement; other magnets' are untested."}, "notes": ["Those differ slightly, which adds to the error of any difference between the runs, and can by itself fail a check.", "The slab was started in the crystal's magnetic order, and no other was tried at the face.", "The surface stress is rough: in our test on one face of a metal, it went from 0.8 to 1.9 N/m with the mesh and the thickness.", "The moments are sizes, for each element's outermost atoms, however deep those lie. Each is within a sphere whose radius is about 0.4 of its atom's shortest bond, so a change in that bond at the face changes the value by that alone.", "The cut breaks 34.2 Y–Co (2.90 to 3.21 Å), 24.5 Co–Co (2.36 to 2.90 Å) and 3.3 Y–Y (3.14 Å) bonds per nm², for the two new faces together.", "The slab's two sides differ, so its energy and stress are their means, and any pair of numbers is in the order of the terminations.", "The slab is bare and stoichiometric. A learned potential (PET-OMat) chose its cut and starting positions, from which r²SCAN relaxed it, with its middle held. A reconstruction may have been missed, and no other thickness was tried.", "The remaining notes are on the crystal's structure and ground state.", "r²SCAN puts the magnetic metals Cr, Fe and Co too low in energy beside many of their compounds, so one that has been made can seem unstable, most of all where that element is among its competing phases.", "r²SCAN can give a metal moments that are too large, or that the real one lacks, and can choose the wrong order."], "caution": "Some of these results are doubtful; see the notes after them.", "structure": {"cell": {"a": 5.018, "c": 35.619}, "sites": [["Y", "6c", 0, 0, 0.3504], ["Y", "6c", 0, 0, 0.4481], ["Co", "3a", 0, 0, 0], ["Co", "6c", 0, 0, 0.1145], ["Co", "6c", 0, 0, 0.2234], ["Co", "9d", 0.5, 0, 0.5], ["Co", "18h", 0.1615, 0.8385, 0.9416]], "relaxed_in": "r²SCAN", "starting_structure": "a calculated one from the Materials Project", "slab": {"atoms": 54, "thickness_A": 12.7, "surface_cell": {"a": 5.02, "b": 12.22, "gamma": 90.0}}}, "values": {"mean_surface_energy_J_per_m2": 1.81, "work_function_eV": [3.38, 3.98], "mean_tensile_surface_stress_averaged_over_directions_N_per_m": 2.4, "outer_atoms_move_out_from_slab_middle_A": [{"Y": 0.31}, {"Co": -0.16}], "moment_within_spheres_of_topmost_atoms_μB": [{"Y": 0.28, "Co": 1.82}, {"Y": 0.29, "Co": 2.05}], "their_moment_within_spheres_in_the_crystal_μB": [{"Y": 0.31, "Co": 1.7}, {"Y": 0.31, "Co": 1.88}]}, "ground_state": {"method": "r²SCAN", "program": "dft", "energy_above_hull_meV_per_atom": 35, "magnetic_order": "ferromagnetic"}, "notes_on_the_results": {"notes": ["The crystal itself has a stress across the face that comes to 0.4 N/m, so the surface stress may be off by about as much."]}, "run_times": {"this_property": ["The learned potential PET-OMat, first guess at the structure, which DFT may not use (18 atoms): 10 s on 4 vCPUs (Intel Xeon).", "The learned potential PET-OMat, screening and relaxations of candidate slabs, 3 runs (at most 96 atoms): from 50 s (1 face) to 5.0 min (13 faces) on 16 vCPUs (AMD EPYC), summing to 7.1 min.", "r²SCAN relaxation in a fixed cell (18 atoms, 64 k-points, spin-polarised, cell with vacuum, 5 steps): 2.2 min on 16 vCPUs (AMD EPYC).", "r²SCAN single point (18 atoms, 121 k-points, spin-polarised, cell with vacuum): 80 s on 16 vCPUs (AMD EPYC).", "r²SCAN single point, 5 runs (spin-polarised): from 97 s (18 atoms, 726 k-points) to 14 min (18 atoms, 880 k-points) on 16 vCPUs, summing to 30 min.", "r²SCAN single point (54 atoms, 55 k-points, spin-polarised, cell with vacuum): 5.5 min on 32 vCPUs (AMD EPYC).", "r²SCAN single point (54 atoms, 55 k-points, spin-polarised, cell with vacuum): 14 s on one H100 GPU.", "r²SCAN relaxation in a fixed cell, 2 runs (spin-polarised, cell with vacuum): 12 min (36 atoms, 40 k-points, 16 steps) and 18 min (54 atoms, 24 k-points, 6 steps) on 16 vCPUs.", "r²SCAN relaxation in a fixed cell (54 atoms, 24 k-points, spin-polarised, cell with vacuum, 7 steps): 16 s on one H100 GPU.", "r²SCAN relaxation in a fixed cell (54 atoms, 24 k-points, spin-polarised, cell with vacuum, 11 steps): 33 min on 16 vCPUs (AMD EPYC).", "r²SCAN single point (54 atoms, 55 k-points, spin-polarised, cell with vacuum): 15 min on 16 vCPUs (AMD EPYC).", "Together these used 35 vCPU-hours and 30 s of an H100.", "These runs were for 5 cuts of its faces together."]}}